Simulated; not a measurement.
{"material": "A free film of hexagonal (P-3m1) La2O3 with (0001) faces, 6 layers of cations thick, in a 2×2 cell, at its crystal's own lattice, bare, doped with 1 × (1 Sc for La) in the cell", "series": ["A free film of hexagonal (P-3m1) La2O3 with (0001) faces, 6 layers of cations thick, in a 2×2 cell, at its crystal's own lattice, bare, doped with 1 × (a dopant's neutral group) in the cell. What changes is the dopant."], "method": "Plane-wave PAW DFT in VASP 6.6.1, with static nuclei and a 600 eV cutoff, on a neutral periodic film of La23ScO36 with 14 Å of vacuum and a dipole correction. It was cut from the crystal's r²SCAN+rVV10 structure (indexed on a cell of 3.927, 3.927 and 6.079 Å at 90.0°, 90.0° and 120.0°), with a face of 7.855 × 7.855 Å at 60.0°. Energies are on a 1×2 k-mesh that is shifted off Γ. Levels are on a 2×2 one with Γ, which can miss a band's edge, and so are HSE06's energies, as differences from r²SCAN+rVV10's. One-shot HSE06 is HSE06's energy and levels on r²SCAN+rVV10's orbitals, without self-consistency. There is no vibrational energy, substrate or electrode. The cell has 24 cation sites, 4 in each layer, so the dopants aren't dilute. At each depth the learned potential PET-MAD, with an electrostatic term of ours, searched their sites and surroundings, from the undoped film's r²SCAN+rVV10 structure. The dopants stay in the named layers of cations, or for an anion beside them, and anything that only balances their charge may lie about a layer further. The middle is only 2 layers under a face's, so it isn't the bulk. It is both central layers, which dopants may share, so the sign of the vacuum's step there can depend on which the search took. r²SCAN+rVV10 relaxed the lowest few, with every atom free and steps from PET-MAD, and the other functionals' values are single points on the lowest that keeps the phase, or failing that the lowest. For the solution energy the undoped film takes up 1 cation of bixbyite Sc2O3 and gives off 1 cation of hexagonal La2O3. By our own mark, a doped film keeps its phase if the bonds of the half of its cations that lie furthest from the dopants are, as vectors, within 0.16 Å of the undoped film's on average.", "known_errors": ["r²SCAN+rVV10's segregation energies, against 4 estimated from annealed surfaces (Y in ZrO2 and Al2O3, Ca in MgO and Mg in Al2O3): 143% off on average (our mark is 50%), and 3 are too large in size; 4 of 4 have the right sign. This missed our marks. Their trends across dopants, and the solution energies, are unchecked.", "The crystals' ionisation energies in HSE06, one-shot or self-consistent, against 9 from photoemission on oxides and GaN: 7% off on average (our mark is 10%), and 3 are too large in size; the changes between them are 71% off (mark 50%), and 24 of 27 go the right way. This missed our marks.", "A search with twice the effort, from another seed, found a lower form, by over 0.05 eV a cell, in 3 of 35 of the dopants' depths that keep their phase. The largest gain was 1.05 eV a cell, or 70% of their mean solution energy.", "In PBEsol, Quantum ESPRESSO's energies for each area differ from VASP's by 1.1% on average, in 82 of our bare films.", "On average over the 28 of our bare La2O3 films that had both, one-shot HSE06 differs from self-consistent HSE06 by 0.1% in the energy for each area, +0.13 eV (+2.4%) in the ionisation energy and +0.15 eV (+3.5%) in the gap.", "A dopant's own empty level may be further off. One-shot gaps are wider than self-consistent ones by 10% in TiO2, 32% in CeO2, and within 5% of them in our other compounds that had both.", "A doped film often has several nearly tied forms, and which is lowest can change the vacuum's step by 1 eV, or as much as its whole size."], "doubts": ["Some of these results are doubtful; see the notes after them."], "thickness_at_the_crystal's_density_nm": 1.82, "segregation_energy_eV_per_Sc": {"about": "The film's energy with the dopants there, over that with them in its middle.", "in the top layer": {"r²SCAN+rVV10": 0.318, "r²SCAN": 0.114, "PBEsol": -0.129, "LDA": -0.137, "one-shot HSE06": -0.288, "methods_agree_on_the_sign": "no"}, "in the second layer": {"r²SCAN+rVV10": -0.125, "r²SCAN": -0.107, "PBEsol": -0.169, "LDA": -0.249, "one-shot HSE06": -0.142, "methods_agree_on_the_sign": "yes"}}, "about_the_edges": "Against the vacuum beside each face. The film's own edges are its last filled and first empty levels, wherever in the film they lie.", "the_undoped_film's_own_edges_eV": {"r²SCAN+rVV10": {"top": {"ionisation_energy": 5.73, "electron_affinity": 1.34}, "bottom": {"ionisation_energy": 5.73, "electron_affinity": 1.34}, "gap": 4.39}, "one-shot HSE06": {"top": {"ionisation_energy": 6.44, "electron_affinity": 0.96}, "bottom": {"ionisation_energy": 6.44, "electron_affinity": 0.96}, "gap": 5.48}}, "about_the_sites": "Coordinations are Hoppe's effective ones, with their weighted bond lengths, and charges are Bader's.", "with_the_dopants": {"in the top layer": {"search": "PET-MAD relaxed 177 starts, of which 0 left the phase, and r²SCAN+rVV10 relaxed 4. Of PET-MAD's starts, 3 came from the forms that like dopants or hosts take. The others ended +0.14, +0.14 and +0.15 eV from this one.", "r²SCAN+rVV10_change_in_the_bonds_far_from_them_A": 0.04, "that_change_in_each_layer_from_the_top_A": [1.63, 0.5, 0.09, 0.05, 0.03, 0.03], "solution_energy_eV_per_Sc": {"r²SCAN+rVV10": 1.353, "r²SCAN": 1.103, "PBEsol": 0.842, "LDA": 0.961, "one-shot HSE06": 0.744, "methods_agree_on_the_sign": "yes"}, "change_from_the_undoped_film_in_the_top's_vacuum_over_the_bottom's_eV": {"r²SCAN+rVV10": -1.62, "r²SCAN": -1.62, "PBEsol": -1.51, "LDA": -1.51}, "the_film's_own_edges_eV": {"r²SCAN+rVV10": {"top": {"ionisation_energy": 4.12, "electron_affinity": 1.69}, "bottom": {"ionisation_energy": 5.74, "electron_affinity": 3.31}, "gap": 2.43}, "one-shot HSE06": {"top": {"ionisation_energy": 4.83, "electron_affinity": 1.38}, "bottom": {"ionisation_energy": 6.45, "electron_affinity": 3.0}, "gap": 3.45}}, "r²SCAN+rVV10_sites": [{"what": "Sc", "depth_under_the_top_layer_A": 0.56, "coordination": 3.9, "bond_A": 1.974, "bader_charge_e": 1.97}]}, "in the second layer": {"search": "PET-MAD relaxed 177 starts, of which 0 left the phase, and r²SCAN+rVV10 relaxed 3. Of PET-MAD's starts, 3 came from the forms that like dopants or hosts take. The others ended +0.00 and +0.04 eV from this one.", "r²SCAN+rVV10_change_in_the_bonds_far_from_them_A": 0.05, "that_change_in_each_layer_from_the_top_A": [0.4, 0.37, 0.12, 0.06, 0.04, 0.04], "solution_energy_eV_per_Sc": {"r²SCAN+rVV10": 0.91, "r²SCAN": 0.882, "PBEsol": 0.802, "LDA": 0.849, "one-shot HSE06": 0.89, "methods_agree_on_the_sign": "yes"}, "change_from_the_undoped_film_in_the_top's_vacuum_over_the_bottom's_eV": {"r²SCAN+rVV10": 0.14, "r²SCAN": 0.14, "PBEsol": 0.13, "LDA": 0.13}, "the_film's_own_edges_eV": {"r²SCAN+rVV10": {"top": {"ionisation_energy": 5.35, "electron_affinity": 1.5}, "bottom": {"ionisation_energy": 5.21, "electron_affinity": 1.36}, "gap": 3.86}, "one-shot HSE06": {"top": {"ionisation_energy": 6.08, "electron_affinity": 1.06}, "bottom": {"ionisation_energy": 5.94, "electron_affinity": 0.92}, "gap": 5.01}}, "r²SCAN+rVV10_sites": [{"what": "Sc", "depth_under_the_top_layer_A": 3.19, "coordination": 4.9, "bond_A": 2.111, "bader_charge_e": 2.05}]}, "in the middle": {"search": "PET-MAD relaxed 176 starts, of which 0 left the phase, and r²SCAN+rVV10 relaxed 3. Of PET-MAD's starts, 2 came from the forms that like dopants or hosts take. The others ended +0.11 and +0.11 eV from this one.", "r²SCAN+rVV10_change_in_the_bonds_far_from_them_A": 0.04, "that_change_in_each_layer_from_the_top_A": [0.02, 0.06, 0.25, 0.11, 0.05, 0.05], "solution_energy_eV_per_Sc": {"r²SCAN+rVV10": 1.035, "r²SCAN": 0.989, "PBEsol": 0.971, "LDA": 1.098, "one-shot HSE06": 1.032, "methods_agree_on_the_sign": "yes"}, "change_from_the_undoped_film_in_the_top's_vacuum_over_the_bottom's_eV": {"r²SCAN+rVV10": -0.46, "r²SCAN": -0.47, "PBEsol": -0.43, "LDA": -0.45}, "the_film's_own_edges_eV": {"r²SCAN+rVV10": {"top": {"ionisation_energy": 5.27, "electron_affinity": 1.22}, "bottom": {"ionisation_energy": 5.74, "electron_affinity": 1.69}, "gap": 4.05}, "one-shot HSE06": {"top": {"ionisation_energy": 5.98, "electron_affinity": 0.89}, "bottom": {"ionisation_energy": 6.44, "electron_affinity": 1.35}, "gap": 5.09}}, "r²SCAN+rVV10_sites": [{"what": "Sc", "depth_under_the_top_layer_A": 5.64, "coordination": 4.0, "bond_A": 2.042, "bader_charge_e": 2.03}]}}, "r²SCAN+rVV10_structure_with_the_dopants_in_the_second_layer": {"cell_A": [[7.855, 0.0, 0.0], [3.927, 6.803, 0.0], [0.0, 0.0, 30.6]], "fractional_positions": {"O": "0.8443 0.8454 0.7716; 0.3294 0.3304 0.7628; 0.8375 0.3356 0.7461; 0.3344 0.8386 0.7461; 0.9759 0.5571 0.6989; 0.5559 0.9770 0.6989; 0.9862 0.9877 0.6846; 0.4673 0.4686 0.6828; 0.1916 0.1929 0.6400; 0.6572 0.6587 0.6251; 0.1732 0.6443 0.6207; 0.6428 0.1745 0.6207; 0.8410 0.3235 0.5695; 0.3221 0.8425 0.5695; 0.3321 0.3336 0.5663; 0.8290 0.8305 0.5624; 0.5016 0.5033 0.4988; 0.0033 0.0051 0.4960; 0.4851 0.0026 0.4960; 0.0009 0.4868 0.4959; 0.1636 0.6655 0.4276; 0.6637 0.1654 0.4276; 0.6642 0.6661 0.4264; 0.1643 0.1662 0.4242; 0.8307 0.8326 0.3697; 0.3308 0.3326 0.3679; 0.3303 0.8325 0.3673; 0.8307 0.3322 0.3673; 0.5039 0.9973 0.2986; 0.9954 0.5058 0.2986; 0.9932 0.9952 0.2983; 0.4962 0.4983 0.2973; 0.1635 0.1656 0.2313; 0.6631 0.6651 0.2291; 0.6634 0.1670 0.2284; 0.1649 0.6654 0.2284", "La": "0.6853 0.6865 0.7456; 0.1631 0.6641 0.7419; 0.6630 0.1643 0.7419; 0.1786 0.1799 0.7293; 0.3272 0.8190 0.6484; 0.8176 0.3286 0.6484; 0.8299 0.8312 0.6444; 0.1672 0.1689 0.5470; 0.6599 0.6615 0.5467; 0.6656 0.1665 0.5439; 0.1649 0.6672 0.5439; 0.8298 0.8315 0.4486; 0.3297 0.8362 0.4476; 0.8344 0.3315 0.4476; 0.3286 0.3303 0.4475; 0.1620 0.6666 0.3470; 0.6647 0.1639 0.3470; 0.6649 0.6668 0.3467; 0.1642 0.1661 0.3456; 0.8279 0.3332 0.2492; 0.3313 0.8298 0.2492; 0.3319 0.3339 0.2491; 0.8309 0.8328 0.2486", "Sc": "0.3474 0.3488 0.6355"}}, "notes_on_the_results": {"doubts": ["With the host's own atoms put back, the film with the dopants in the top layer relaxes in PET-MAD to 1.48 eV over the undoped film, so its values probably include a lasting rearrangement of the host."]}, "run_times": ["a crystal's r²SCAN+rVV10 relaxation in VASP, with steps from PET-MAD (5 atoms): 461 s on 8 vCPUs (AMD EPYC).", "a search of the faces with the learned potential PET-MAD, 4 runs (15 to 60 atoms): 76 to 235 s each on 16 vCPUs (AMD EPYC, Intel Xeon).", "a film's r²SCAN+rVV10 relaxation in VASP, with steps from PET-MAD (15 atoms): 491 s on 8 vCPUs (Intel Xeon).", "a film's r²SCAN+rVV10 relaxation in VASP, with steps from PET-MAD, 22 runs (60 atoms): 1,217 to 4,496 s each on 16 vCPUs (AMD EPYC, Intel Xeon).", "a search of the dopants' sites with the learned potential PET-MAD, 6 runs (60 atoms): 140 to 361 s each on 32 vCPUs (AMD EPYC, Intel Xeon).", "a search of the dopants' sites with the learned potential PET-MAD, 3 runs (60 atoms): 77 to 94 s each on 8 vCPUs (AMD EPYC).", "a film's single points in VASP, in r²SCAN+rVV10, r²SCAN, PBEsol and the LDA, with Bader's charges by critic2, 4 runs (60 atoms): 2,522 to 4,567 s each on 16 vCPUs (AMD EPYC, Intel Xeon).", "a film's one-shot HSE06 single point in VASP, after one in r²SCAN+rVV10, 4 runs (60 atoms): 1,659 to 3,545 s each on 32 vCPUs (AMD EPYC, Intel Xeon).", "a crystal's single points in VASP, in r²SCAN+rVV10, r²SCAN, PBEsol and the LDA, with Bader's charges by critic2, 2 runs (5 to 20 atoms): 186 to 705 s each on 8 vCPUs (AMD EPYC).", "a crystal's one-shot HSE06 single point in VASP, after one in r²SCAN+rVV10, 2 runs (20 to 40 atoms): 252 to 729 s each on 16 vCPUs (AMD EPYC).", "a crystal's r²SCAN+rVV10 relaxation in VASP, with steps from PET-MAD (40 atoms): 2,091 s on 16 vCPUs (AMD EPYC).", "a crystal's single points in VASP, in r²SCAN+rVV10, r²SCAN, PBEsol and the LDA, with Bader's charges by critic2 (40 atoms): 1,396 s on 16 vCPUs (AMD EPYC).", "a crystal's one-shot HSE06 single point in VASP, after one in r²SCAN+rVV10 (5 atoms): 155 s on 8 vCPUs (AMD EPYC)."]}